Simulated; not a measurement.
{"formula": "CrRuAs2", "space_group": "Pmn2_1", "property": "magnetocrystalline anisotropy and orbital moments", "method": {"name": "r²SCAN with spin–orbit coupling, in the projected form, by second variation, summed by tetrahedra, without the spins' canting", "program": "dft", "known_error": "On 20 ferromagnetic metals in our tests, given their measured structures and orders, it had the measured easy direction for 16 and the anisotropy constant within a factor of two for 10, but another order can reverse its sign. r²SCAN has no unique form for spins that can tilt. On 60 random magnets with small cells, in the DFT code but with smearing, older PAW data and coarser k-meshes, the spin–orbit part in its multicollinear form, which we trust less, differed from the projected form's by a median of 21%, and had the other sign for 6."}, "notes": ["The anisotropy field is 2K/M, the magnetic hardness is √(K/μ₀M²), and the bound on the energy product is for a coercivity as large as that field.", "The anisotropy is for 0 K, and includes the dipolar energy. We haven't tested the orbital moments against measurements.", "An element's sites are numbered as they come in the structure.", "The remaining notes are on the crystal's structure and ground state.", "r²SCAN puts the magnetic metals Cr, Fe and Co too low in energy beside many of their compounds, so one that has been made can seem unstable, most of all where that element is among its competing phases.", "r²SCAN can give a metal moments that are too large, or that the real one lacks, and can choose the wrong order."], "values": {"anisotropy_constant_MJ_per_m3": 0.46, "anisotropy_energy_meV_per_magnetic_atom": 0.18, "easy_axis": "a", "hard_axis": "b", "direction_is_clear_of_the_k_point_error": true, "anisotropy_field_T": 2.3, "magnetic_hardness_parameter": 1.49, "bound_on_the_energy_product_kJ_per_m3": 52, "spin_magnetisation_T": 0.51, "orbital_moments_μB": {"spins along a": {"Cr": 0.015, "Ru": 0.01, "As2": 0.001}, "spins along c": {"Cr": 0.009, "Ru": 0.002, "As2": 0.002}}}, "structure": {"cell": {"a": 3.615, "b": 5.579, "c": 6.176}, "sites": [["Cr", "2a", 0, 0.244, 0], ["Ru", "2a", 0, 0.7493, 0.0954], ["As", "2a", 0, 0.0602, 0.3801], ["As", "2a", 0, 0.5474, 0.7142]], "relaxed_in": "r²SCAN", "starting_structure": "a calculated one from the Open Quantum Materials Database"}, "ground_state": {"method": "r²SCAN", "program": "dft", "energy_above_hull_meV_per_atom": 29, "magnetic_order": "ferromagnetic"}, "notes_on_the_results": {"notes": ["Spin–orbit coupling is added to the collinear state by second variation. In r²SCAN the spin moments within atomic spheres are Cr 2.74, Ru 0.04, As1 −0.12, As2 −0.12 μB.", "The easiest direction is a. Spins along c cost 0.179 meV per magnetic atom more, and along b, the hardest, 0.428. The barrier between the first two is K = 0.46 MJ/m³, to within about 0.05 from the k-points and how they are summed.", "In meV per magnetic atom, the energy along c less that along a is made of +0.176 from spin–orbit coupling in second variation with smearing, −0.010 from removing the smearing and +0.013 from the dipolar fields between the atoms (without a sample's shape). Half the change in each element's spin–orbit energy is Cr +0.012, Ru +0.107, As +0.054. That splits what two elements cause together equally between them, and would add up to the first part if second order were exact.", "Orbital moments are means over a site's atoms, projected on orthogonalised (Löwdin) atomic orbitals, in second variation, and positive where parallel to the atom's spin.", "The dipolar part is summed over the spin density of the run without spin–orbit coupling. It leaves out each atom's field on itself, taking an atom to be all the points that lie nearest to it.", "In its projected form, r²SCAN sees the spin density only along the direction that is being tested, so a tilt of the spins away from that direction has no exchange field. Symmetry lets the spins cant when they lie along some of these directions. The projected form leaves out the energy of that canting, which can exceed the whole anisotropy, and reverse its sign.", "The finest k-mesh has 10,206 points. The directions' energies are summed on it by tetrahedra, which have no smearing but converge more slowly with the k-mesh. The density, the spin and orbital moments and the elements' shares have a Gaussian smearing of 0.1 eV. The PAW data and the cutoff, of 528 eV, are the defaults of the DFT code."]}, "run_times": {"this_property": ["r²SCAN single point (8 atoms, 378 k-points, spin-polarised): 42 s on 4 vCPUs (Intel Xeon).", "NumPy and SciPy, dipolar sum over the spin density: 4 s on 4 vCPUs (Intel Xeon).", "r²SCAN single point with force-theorem magnetic anisotropy, continued from the converged state, 2 runs (8 atoms, 378 k-points, spin-polarised): 7.4 min (3,024-point k-mesh for the non-self-consistent bands) and 20 min (10,206-point k-mesh for the non-self-consistent bands) on 4 vCPUs (Intel Xeon).", "Together these used 1.9 vCPU-hours."]}}